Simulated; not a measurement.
{"film": "amorphous In–Al oxide (In:Al = 2:1)", "defect": "one added H", "series": "Added H atoms in amorphous In–Al oxide (In:Al = 2:1), from site to site", "method": "Plane-wave PAW DFT in our DFT code, at the one k-point (¼, ¼, ¼) and at the film's own fixed lattice. r²SCAN found the structures, with the middle of a smooth cutoff at 330 eV in the searches and then at 540 eV. HSE06, DD-PBE0 and HISS are single points at those structures, at 510 eV. DD-PBE0 has 1/ε∞ = 0.284 of exact exchange, by the film's calculated ε∞, and HISS is a double range-separated hybrid. An even number of electrons was relaxed without spin, and then tested for a lower magnetic state in r²SCAN, but in the hybrids only at saddles with a narrow gap. \"HSE06, relaxed\" is no single point, but has each structure converged again in HSE06. At each charge DFT relaxed starting structures about the site, and for a full shell that stayed there a learned potential proposed more. The lowest form at the site was taken, which needn't be the lowest in the cell. Where hops were searched, it then settled, step by step, into any lower minimum that it reaches with its electrons kept, either over less than 0.2 eV or, if that minimum is no hop away, by a way no higher than its lowest hop. Values are for the settled form unless they say otherwise. H was searched throughout one sphere, of radius 3.5 Å about an O, so its forms lie at different places. At +1 it's a hydroxyl. At −1 it was searched as H⁻ on metal, and separately as a hydroxyl beside two electrons that metals trap within 4.2 Å of the H, and a level takes the lower of those in each method unless it says otherwise. That second search mostly began by drawing two metals together as the O between them made way, or by making room for a lone pair on any Sn, Sb or Ge. It had no learned potential, hops or settling, so how fast its form arises is unknown, and charge 0 wasn't started from it. A hop moves an O or H by over 1.5 Å to another site, or changes what an H is bonded to. It keeps any trapped electrons at every minimum and saddle on its way, and in r²SCAN has a barrier back of at least 0.15 eV. Its barrier is r²SCAN's highest saddle over the start, with no zero-point energy or correction for images. Where it has several, those within 0.1 eV of that one were tested too, and some lower ones, as where its prefactor is large. Its rate adds the waiting time over any of them that lengthens the wait by a quarter or more in some method. An untested one may still be the slowest. A rate is along that one way, and counts no time in any minimum but the start. A hop's end may fall further. A single hop may be undone, so these aren't the activation energies of diffusion. Climbing-image nudged elastic bands (NEBs) ran towards the likeliest neighbouring minima. A saddle was sought at each hump, and any that converged was relaxed down both sides, until saddles, or NEBs with no hump, joined the two ends, or a few rounds had run. The lowest hops found are given, with each sort of end in turn. Rates are from harmonic transition-state theory with quantum modes and no thermal expansion, times Skodje and Truhlar's tunnelling factor for a parabolic barrier. A prefactor is one saddle's rate divided by exp(−barrier/kT), so it includes the zero-point energy, which the barrier leaves out. Every method's rate has r²SCAN's prefactor, in which any other mode within 15 cm⁻¹ of zero counts as 15. The modes are the whole cell's, at the lower cutoff. Structures and charges are r²SCAN's. A metal counts as bonded to O and to H within 2.65 and 2.45 Å for In and 2.35 and 2.2 Å for Al. A bond to O is broken or made if it passes that by 0.15 Å on both sides. Coordinates are in Å from the O, the vacant site, the H or the middle of two H.", "film's_making": "The film is modelled by 6 cubic and periodic cells of 150 atoms, with no surface and no hydrogen of their own. They're fully oxidised (In at +3, Al at +3), so no cation dopes them, and they have no carriers. A learned potential cooled each from a melt, at 30 K/ps from 1,900 to 700 K, at no pressure. Its cations began mixed at random, and cells so small can't show whether they would separate. r²SCAN relaxed the cells to zero pressure, though a cube keeps a shear stress, mostly of 1 to 2 GPa, and aged them: it put a vacancy (neutral, and +2) or a proton at each O, or a hydride beside each metal atom, relaxed, undid that and relaxed again, and kept forms that were over 0.04 eV lower with no O–O or metal–metal bond. A wider search can still find lower ones. A sputtered or ALD film isn't made so, and its structure may differ.", "known_errors": "A random sample of defects was repeated, across some tens of amorphous oxides of In or Sn with various other cations. At the same structures, 55 r²SCAN barriers differed in VASP by 0.04 eV (root mean square; 5% of their mean). Against the RPA at the same structures, 227 barriers differed by 14% of their mean in r²SCAN, 8% in HSE06, 7% in DD-PBE0 and 18% in HISS (root mean squares). On average r²SCAN's were 7% lower, and HISS's 7% higher. The following tests are of the same methods in amorphous In–Ga–Zn oxides, and not in this film. At 34 sites r²SCAN's search was repeated with twice the effort and another seed. Of their 50 lowest barriers, 37 stayed within 0.05 eV. The rest moved by a median of 24%, and three several-fold, mostly as the defect began in another form. At the full cutoff and with opposite finite differences, 12 hops' r²SCAN prefactors moved by 0.08 of a decade (root mean square; 20%), but the harmonic approximation itself wasn't tested. Converged again in cells eight times as large, in r²SCAN at the lower cutoff, 61 barriers moved by 0.10 eV (root mean square; 12% of their mean), and most where the defect rearranges the film widely. Nine more had saddles whose filled level lay over r²SCAN's conduction edge or within 0.3 eV of it, and at least four of those ionised. Even with their electrons kept at the defect, the nine fell by 25% on average (17% in HSE06 at those structures), and two by over 75%. ", "lab_check": "Nothing that this method gives for defects in this film has been checked against measurements. Against six measured amorphous oxides with Sn or Mg, HSE06's gaps were on average 31% too narrow, and HISS's and DD-PBE0's 12 and 15% off (root mean squares). What follows is of the same method in oxides of In, Ga and Zn alone. We found no measurement of single hops in a film, or of H⁻'s, so only H⁺'s long-range diffusion was tested. For H⁺ in crystalline In₂O₃, HSE06's diffusivity at 450 °C was 6 times the measured one, within our bar of 30 times, but its activation energy was 44% (0.21 eV) too high, which misses our bar of 25%. In amorphous InGaZnO₄, HSE06's diffusivity (a geometric mean of eight cells) was off from four measured ones by a factor of 12 (from the logarithms' root mean square), within the bar of 30, being about 12 times too low at 100 °C and 19 times too high at 400. Its activation energy was 54% (0.44 eV) over the slope through those four, which misses the bar of 25%, and the other methods' were 46 to 68% over. The search was widened after the first comparison, in which HSE06 had a factor of 14 and 61%. The four are from one study, by way of a later paper's figure, of films rich in H whose ratio we took to be 1:1:1, and don't lie on one line: deuterium's slope up to 200 °C is 0.89 eV, and H's from 300 °C is 1.29. In crystalline ZnO, where we set no bar as measured slopes disagree, HSE06's diffusivity at 300 °C was about 85 times two measured ones, which traps may lower. Models of films' anneals and transistors' drift that were built on like calculations have missed their tests against measurements.", "cell": {"atoms": "In40 Al20 O90", "side_Å": 12.32, "film's_density_g/cm³": 5.73}, "site": "cell 4, site 117, an O that was chosen at random, apart from its cell's others", "charges": [{"charge": "+1", "start": {"hydrogen_is": "a hydroxyl", "hydrogen": [{"nearest_O_Å": 0.996, "next_O_Å": 1.8, "between_those_O_Å": 2.76, "nearest_O's_metals": "In at 2.24 Å (6 O), In at 2.26 Å (5 O), In at 2.30 Å (6 O)", "Bader_charge_e": 0.61}]}, "search": "37 relaxations at neighbouring places, 53 NEBs and 60 saddles", "hops": [{"hop": "the proton moves to another O", "saddles_on_the_way": 3, "at_the_highest": "H turns on its O", "H_moves_Å": [3.05], "film's_change": {"furthest_move": "O by 0.63 Å", "move_over_0.5_Å": "1 O", "bonds_made": "2 In–O"}, "saddle": {"its_unstable_mode_moves_most": "H", "hydrogen": [{"nearest_O_Å": 0.976, "next_O_Å": 2.09, "between_those_O_Å": 2.82, "nearest_O's_metals": "Al at 1.84 Å (5 O), Al at 1.94 Å (5 O)", "Bader_charge_e": 0.59}], "atoms_within_3.5_Å_of_the_moving_H_xyz": "H 0.00 0.00 0.00; O -0.02 -0.86 -0.47; O 0.04 0.41 2.05; Al -1.81 -1.12 -0.10; Al 1.92 -0.94 -0.63; O -2.12 0.68 0.33; O 2.10 0.86 -0.67; In 1.70 1.49 1.38; O 0.37 2.69 0.02; O 2.21 -1.20 1.12; O -1.17 1.48 -2.40; In -1.66 2.56 -0.63; In -1.97 0.31 2.47; O 1.85 -1.11 -2.46; Al 1.53 2.55 -1.43; O -1.71 -2.91 -0.20; In 1.17 -1.01 3.10; O -2.83 -1.45 1.42", "imaginary_wavenumber_cm⁻¹": 388}, "end": {"hydrogen_is": "a hydroxyl", "hydrogen": [{"nearest_O_Å": 1.012, "next_O_Å": 1.62, "between_those_O_Å": 2.63, "nearest_O's_metals": "In at 2.19 Å (6 O), In at 2.19 Å (6 O), In at 2.20 Å (6 O)", "Bader_charge_e": 0.61}]}, "end_over_the_start_eV": {"r²SCAN": 0.16, "HSE06": 0.13, "DD-PBE0": 0.12, "HISS": 0.11, "HSE06, relaxed": 0.12}, "barrier_eV": {"r²SCAN": 0.42, "HSE06": 0.41, "DD-PBE0": 0.41, "HISS": 0.42, "HSE06, relaxed": 0.38}, "barrier's_range_across_methods": {"eV": 0.04, "percent_of_their_mean": 9}, "zero-point_change_eV": -0.03, "other_saddles_that_slow_it": [{"over_r²SCAN's_highest_eV": {"r²SCAN": -0.08, "HSE06": -0.08, "DD-PBE0": -0.07, "HISS": -0.05}, "imaginary_wavenumber_cm⁻¹": 97, "zero-point_change_eV": -0.07, "prefactor_THz": {"100 °C": 4.9, "250 °C": 2.6, "400 °C": 1.9}}], "rates": {"100 °C": {"prefactor_THz": 2.1, "log10_of_the_rate_per_second": {"r²SCAN": 6.6, "HSE06": 6.7, "DD-PBE0": 6.8, "HISS": 6.7, "HSE06, relaxed": 7.1}, "range_in_decades": 0.5, "H's_rate_over_D's": 1.3}, "250 °C": {"prefactor_THz": 2.0, "log10_of_the_rate_per_second": {"r²SCAN": 8.2, "HSE06": 8.3, "DD-PBE0": 8.3, "HISS": 8.2, "HSE06, relaxed": 8.6}, "range_in_decades": 0.4, "H's_rate_over_D's": 1.3}, "400 °C": {"prefactor_THz": 2.1, "log10_of_the_rate_per_second": {"r²SCAN": 9.1, "HSE06": 9.1, "DD-PBE0": 9.1, "HISS": 9.0, "HSE06, relaxed": 9.3}, "range_in_decades": 0.3, "H's_rate_over_D's": 1.3}}, "notes": ["Its rates, and H's over D's (in r²SCAN), count the other saddle given too, while the barrier and the prefactor beside them are those of r²SCAN's highest alone. A height over it is from single points at both saddles, as the search left them, with spin tested only at a narrow gap. Relaxed HSE06 takes HSE06's."]}, {"hop": "the proton moves to another O", "saddles_on_the_way": 4, "at_the_highest": "H turns on its O", "H_moves_Å": [2.89], "film's_change": {"furthest_move": "In by 1.10 Å", "move_over_0.5_Å": "2 In and 1 O", "bonds_broken": "4 In–O", "bonds_made": "6 In–O and 1 Al–O"}, "saddle": {"its_unstable_mode_moves_most": "H", "hydrogen": [{"nearest_O_Å": 0.974, "next_O_Å": 2.16, "between_those_O_Å": 2.74, "nearest_O's_metals": "Al at 1.88 Å (5 O), In at 2.35 Å (6 O), In at 2.44 Å (5 O)", "Bader_charge_e": 0.58}], "atoms_within_3.5_Å_of_the_moving_H_xyz": "H 0.00 0.00 0.00; O -0.81 -0.07 0.54; Al -0.81 -1.94 0.30; O -0.23 0.85 -1.97; In -0.74 2.13 -0.28; O 0.82 -2.11 -0.33; O 1.21 2.15 0.48; O 2.69 0.25 -0.27; O 1.00 -0.48 2.49; O -2.09 -1.63 -1.03; Al 2.43 -1.49 -0.22; In 2.46 0.82 1.78; In -3.16 -0.14 -0.07; In -1.23 -0.75 -2.90; Al 2.41 1.93 -1.00; O -1.88 -2.11 1.81; O -2.78 1.92 0.09", "imaginary_wavenumber_cm⁻¹": 277}, "end": {"hydrogen_is": "a hydroxyl", "hydrogen": [{"nearest_O_Å": 0.995, "next_O_Å": 1.58, "between_those_O_Å": 2.54, "nearest_O's_metals": "Al at 1.84 Å (5 O), In at 2.16 Å (6 O)", "Bader_charge_e": 0.62}]}, "end_over_the_start_eV": {"r²SCAN": 0.04, "HSE06": -0.03, "DD-PBE0": -0.04, "HISS": -0.08, "HSE06, relaxed": -0.05}, "barrier_eV": {"r²SCAN": 0.72, "HSE06": 0.69, "DD-PBE0": 0.69, "HISS": 0.69, "HSE06, relaxed": 0.66}, "barrier's_range_across_methods": {"eV": 0.07, "percent_of_their_mean": 10}, "zero-point_change_eV": -0.01, "other_saddles_that_slow_it": [{"over_r²SCAN's_highest_eV": {"r²SCAN": 0.0, "HSE06": 0.05, "DD-PBE0": 0.06, "HISS": 0.09}, "imaginary_wavenumber_cm⁻¹": 827, "zero-point_change_eV": -0.1, "prefactor_THz": {"100 °C": 13.0, "250 °C": 5.5, "400 °C": 3.6}}, {"over_r²SCAN's_highest_eV": {"r²SCAN": -0.06, "HSE06": 0.0, "DD-PBE0": 0.01, "HISS": 0.07}, "imaginary_wavenumber_cm⁻¹": 78, "zero-point_change_eV": -0.01, "prefactor_THz": {"100 °C": 1.6, "250 °C": 1.6, "400 °C": 1.5}}], "rates": {"100 °C": {"prefactor_THz": 6.8, "log10_of_the_rate_per_second": {"r²SCAN": 2.8, "HSE06": 2.7, "DD-PBE0": 2.5, "HISS": 1.9, "HSE06, relaxed": 3.1}, "range_in_decades": 1.2, "H's_rate_over_D's": 1.6}, "250 °C": {"prefactor_THz": 7.5, "log10_of_the_rate_per_second": {"r²SCAN": 5.4, "HSE06": 5.3, "DD-PBE0": 5.2, "HISS": 4.7, "HSE06, relaxed": 5.6}, "range_in_decades": 0.8, "H's_rate_over_D's": 1.5}, "400 °C": {"prefactor_THz": 8.1, "log10_of_the_rate_per_second": {"r²SCAN": 6.8, "HSE06": 6.7, "DD-PBE0": 6.6, "HISS": 6.3, "HSE06, relaxed": 6.9}, "range_in_decades": 0.6, "H's_rate_over_D's": 1.5}}, "notes": ["Its rates, and H's over D's (in r²SCAN), count the other saddles given too, while the barrier and the prefactor beside them are those of r²SCAN's highest alone. A height over it is from single points at both saddles, as the search left them, with spin tested only at a narrow gap. Relaxed HSE06 takes HSE06's."]}, {"hop": "the proton moves to another O", "saddles_on_the_way": 1, "H_moves_Å": [1.58], "film's_change": {"furthest_move": "O by 0.34 Å", "bonds_made": "1 In–O and 1 Al–O"}, "saddle": {"its_unstable_mode_moves_most": "H", "hydrogen": [{"nearest_O_Å": 1.228, "next_O_Å": 1.24, "between_those_O_Å": 2.4, "nearest_O's_metals": "In at 2.17 Å (5 O), In at 2.18 Å (6 O), In at 2.30 Å (6 O)", "Bader_charge_e": 0.6}], "atoms_within_3.5_Å_of_the_moving_H_xyz": "H 0.00 0.00 0.00; O -0.58 0.95 0.51; O 0.11 -0.92 -0.82; In -2.10 -0.37 -0.33; Al 1.01 -2.23 -0.03; In 0.38 2.27 -0.92; O 0.29 -1.59 1.97; O 2.38 1.44 -0.17; O 2.52 -1.56 0.75; Al 3.13 -0.15 -0.15; O -2.14 0.21 -2.36; In -0.31 -0.47 -3.17; O 0.80 1.49 -2.83; Al 1.92 -1.17 2.43; O -2.65 -1.37 1.52; O 2.34 0.54 2.34; Al 1.96 2.20 1.62; In -1.16 2.12 2.40; Al -1.30 -1.57 2.79", "imaginary_wavenumber_cm⁻¹": 1092}, "end": {"hydrogen_is": "a hydroxyl", "hydrogen": [{"nearest_O_Å": 0.993, "next_O_Å": 1.73, "between_those_O_Å": 2.62, "nearest_O's_metals": "Al at 1.80 Å (5 O), In at 2.46 Å (6 O), In at 2.49 Å (6 O)", "Bader_charge_e": 0.6}]}, "end_over_the_start_eV": {"r²SCAN": 0.69, "HSE06": 0.68, "DD-PBE0": 0.7, "HISS": 0.77, "HSE06, relaxed": 0.65}, "barrier_eV": {"r²SCAN": 0.9, "HSE06": 0.93, "DD-PBE0": 0.96, "HISS": 1.08, "HSE06, relaxed": 0.9}, "barrier's_range_across_methods": {"eV": 0.18, "percent_of_their_mean": 19}, "zero-point_change_eV": -0.15, "rates": {"100 °C": {"prefactor_THz": 4600.0, "log10_of_the_rate_per_second": {"r²SCAN": 3.5, "HSE06": 3.2, "DD-PBE0": 2.7, "HISS": 1.1, "HSE06, relaxed": 3.5}, "range_in_decades": 2.4, "H's_rate_over_D's": 3.7}, "250 °C": {"prefactor_THz": 1300.0, "log10_of_the_rate_per_second": {"r²SCAN": 6.4, "HSE06": 6.2, "DD-PBE0": 5.8, "HISS": 4.7, "HSE06, relaxed": 6.4}, "range_in_decades": 1.7, "H's_rate_over_D's": 2.7}, "400 °C": {"prefactor_THz": 710.0, "log10_of_the_rate_per_second": {"r²SCAN": 8.1, "HSE06": 7.9, "DD-PBE0": 7.6, "HISS": 6.8, "HSE06, relaxed": 8.1}, "range_in_decades": 1.3, "H's_rate_over_D's": 2.2}}}], "notes": ["It also shifts to and from a neighbouring place, over less than 0.2 eV and with too low a barrier back to count as a hop."]}, {"charge": "−1", "start": {"hydrogen_is": "H on metal", "hydrogen": [{"nearest_O_Å": 2.367, "its_metals": "In at 1.82 Å (5 O), In at 2.01 Å (5 O)", "Bader_charge_e": -0.41}]}, "search": "22 relaxations at neighbouring places, 18 NEBs and 21 saddles", "ionising": "It can give electrons to the conduction band, as it becomes a hydroxyl. In r²SCAN the lowest such way found has its top 0.84 eV over the start. That is only an upper bound, and has no rate, since the band lies well over its true edge at this k-point.", "hops": [{"hop": "H moves among the metals", "saddles_on_the_way": 1, "H_moves_Å": [1.89], "film's_change": {"furthest_move": "O by 1.11 Å", "move_over_0.5_Å": "4 O and 1 In", "bonds_broken": "2 In–O", "bonds_made": "5 In–O"}, "saddle": {"its_unstable_mode_moves_most": "H", "hydrogen": [{"nearest_O_Å": 2.403, "its_metals": "In at 1.73 Å (5 O), In at 2.28 Å (5 O)", "Bader_charge_e": -0.35}], "atoms_within_3.5_Å_of_the_moving_H_xyz": "H 0.00 0.00 0.00; In 1.13 1.31 0.02; In -1.99 1.12 0.02; O -2.18 -0.99 0.19; O -0.35 1.48 1.90; O -0.23 -0.88 -2.27; O 0.82 -2.45 -0.13; O 2.34 -0.31 -1.20; O -0.81 2.35 -1.19; Al 1.31 -1.67 -1.86; In 0.22 -0.33 2.95; O 2.37 -0.79 1.73; In -2.06 -1.64 -1.77; In -0.97 -2.94 0.82; In -0.69 1.14 -3.09; O -2.63 0.62 -2.10; Al 1.97 -2.53 1.28; O -2.03 -0.55 2.77", "imaginary_wavenumber_cm⁻¹": 102}, "end": {"hydrogen_is": "H on metal", "hydrogen": [{"nearest_O_Å": 2.245, "its_metals": "In at 1.76 Å (5 O), In at 1.99 Å (5 O)", "Bader_charge_e": -0.4}]}, "end_over_the_start_eV": {"r²SCAN": -0.11, "HSE06": -0.03, "DD-PBE0": -0.01, "HISS": 0.06, "HSE06, relaxed": 0.0}, "barrier_eV": {"r²SCAN": 0.24, "HSE06": 0.32, "DD-PBE0": 0.35, "HISS": 0.45, "HSE06, relaxed": 0.35}, "barrier's_range_across_methods": {"eV": 0.22, "percent_of_their_mean": 63}, "zero-point_change_eV": -0.05, "rates": {"100 °C": {"prefactor_THz": 14.0, "log10_of_the_rate_per_second": {"r²SCAN": 9.9, "HSE06": 8.8, "DD-PBE0": 8.4, "HISS": 7.0, "HSE06, relaxed": 8.4}, "range_in_decades": 2.9, "H's_rate_over_D's": 1.0}, "250 °C": {"prefactor_THz": 11.0, "log10_of_the_rate_per_second": {"r²SCAN": 10.8, "HSE06": 9.9, "DD-PBE0": 9.7, "HISS": 8.7, "HSE06, relaxed": 9.7}, "range_in_decades": 2.1, "H's_rate_over_D's": 1.0}, "400 °C": {"prefactor_THz": 10.0, "log10_of_the_rate_per_second": {"r²SCAN": 11.2, "HSE06": 10.6, "DD-PBE0": 10.4, "HISS": 9.6, "HSE06, relaxed": 10.4}, "range_in_decades": 1.6, "H's_rate_over_D's": 1.0}}}]}], "note_on_the_runs": "A run of rough relaxations has up to four, with the time of all and the steps of the longest.", "run_times": ["rough r²SCAN relaxations of a search, in our DFT code, 16 runs (151 atoms): 135 to 969 s each on 4 vCPUs (AMD EPYC, AMD EPYC 9755, Intel Xeon).", "rough r²SCAN bands, with their saddles and descents, in our DFT code, 71 runs (151 atoms): 152 to 4,862 s each on 4 vCPUs (AMD EPYC, AMD EPYC 9755, Intel Xeon).", "r²SCAN saddle search and single point, in our DFT code, 5 runs (151 atoms): 151 to 413 s each on 8 vCPUs (AMD EPYC, Intel Xeon).", "single points in HSE06, DD-PBE0, HISS, with the search for lower states, in our DFT code, 8 runs (151 atoms): 34 to 55 s each on one H100.", "HSE06 saddle search and single point, in our DFT code, 4 runs (151 atoms): 27 to 37 s each on one H100.", "r²SCAN relaxation and single point, in our DFT code, 4 runs (151 atoms): 157 to 379 s each on 8 vCPUs (AMD EPYC, Intel Xeon).", "HSE06 relaxation and single point, in our DFT code, 4 runs (151 atoms): 21 to 24 s each on one H100.", "the whole cell's rough r²SCAN force constants, by finite differences, in our DFT code, 9 runs (151 atoms): 129 to 200 s each on one H100.", "single points in r²SCAN, HSE06, DD-PBE0, HISS, with the search for lower states, in our DFT code, 5 runs (151 atoms): 37 to 45 s each on one H100."]}